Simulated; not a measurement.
{"formula": "Ti2I3Cl", "space_group": "Pmn2_1", "property": "band gap", "method": {"name": "HSE06, without phonons or spin–orbit coupling, but for the values that name the coupling", "program": "dft", "known_error": "In our tests on 44 magnetic insulators of 3d metals, HSE06 missed the measured gap, mostly an edge of absorption, by 0.7 eV on average, and was usually too wide."}, "notes": ["Whether the gap is direct is judged in the zone of the magnetic cell, which is twice as large as the crystal's primitive cell and folds its bands.", "Excitations within a partly filled d shell can absorb light far below this gap.", "That is with the moments along c, and is only an estimate, since a magnet's band edges may be other states in the two methods.", "The remaining notes are on the crystal's structure and ground state.", "r²SCAN+U+rVV10 can choose the wrong magnetic order, or give one to a crystal that really has none."], "caution": "The crystal's structure or ground state is in some doubt; see the notes after the results.", "values": {"band_gap_eV": 2.5, "gap_type": "indirect", "least_direct_gap_eV": 2.63, "band_gap_with_spin_orbit_eV": 2.48, "sizes_of_the_largest_moments_within_atomic_spheres_μB": {"Ti": 1.58}}, "structure": {"cell": {"a": 4.082, "b": 7.043, "c": 13.564}, "sites": [["Ti", "2a", 0, -0.079, 0], ["Ti", "2a", 0, 0.5972, 0.4979], ["I", "2a", 0, 0.2535, 0.3755], ["I", "2a", 0, 0.5803, 0.1233], ["I", "2a", 0, 0.9233, 0.6294], ["Cl", "2a", 0, 0.2433, 0.9081]], "relaxed_in": "r²SCAN+U+rVV10 (U = 1.4 eV on Ti)", "starting_structure": "a calculated one from the Open Quantum Materials Database"}, "ground_state": {"method": "r²SCAN+U+rVV10", "program": "dft", "energy_above_hull_meV_per_atom": 27, "band_gap_eV": 2.05, "band_gap_with_spin_orbit_eV": 2.03, "magnetic_order": "antiferromagnetic"}, "notes_on_the_results": {"notes": ["The gap with spin–orbit coupling is HSE06's, less the 0.02 eV that the coupling takes from the gap in r²SCAN+U+rVV10 on this structure.", "The remaining notes are on the crystal's structure and ground state.", "The crystal's relaxation moved far from the starting structure.", "In its magnetic order, a distortion shifts atoms by up to 0.02 Å, which is averaged out in the structure that is given."]}, "run_times": {"this_property": ["HSE06 single point with band energies, 2 runs (24 atoms, 12 k-points, bands at 8 k-points, spin-polarised): 3.3 to 3.6 min each on 32 vCPUs (Intel Xeon).", "PBEsol+U single point, 2 runs (24 atoms, 4 k-points, spin-polarised): 25 to 33 s each on 4 vCPUs (Intel Xeon).", "PBEsol+U search for the lowest filling of the orbitals (24 atoms, 4 k-points, spin-polarised, light settings): 3.7 min on 4 vCPUs (Intel Xeon).", "Together these used 4.0 vCPU-hours."]}}